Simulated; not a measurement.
{"formula": "BiSbO4", "space_group": "C2/c", "property": "the optical frequencies, with the atoms that move in each", "method": {"name": "lattice dynamics at Γ, starting from the crystal as relaxed in LAK", "program": "VASP 6.6.1", "run_in": "LAK", "as_run": ["VASP calculated the vibrations at Γ from displacements in LAK, for the relaxed crystal."], "in_general": "The harmonic frequencies at the zone centre of the primitive cell are calculated in the ground state's own method and magnetic order, for a metal or an insulator. They leave out the longitudinal shift, anharmonicity and the rest of the zone, so they can't show that a crystal is stable. Against 15 or more crystals' measurements, r²SCAN's and HSE06's highest frequency was typically 2 or 3% off, more if soft. Our DFT code gives the force constants, or VASP the forces on displaced atoms, from which our own scripts take them. The scripts impose the crystal's symmetry and the acoustic sum rule, and find the modes."}, "notes": ["VASP calculated the vibrations at Γ from displacements in LAK, for the relaxed crystal."], "values": {"lowest_optical_vibration_at_Γ_in_cm⁻¹": 61, "highest_vibration_at_Γ_without_the_longitudinal_shift_in_cm⁻¹": 768}, "structure": {"cell": {"a": 12.176, "b": 4.961, "c": 5.582, "beta": 104.56}, "sites": [["Bi", "4e", 0, 0.2362, 0.25], ["Sb", "4c", 0.25, 0.25, 0], ["O", "8f", 0.0967, 0.0921, 0.9605], ["O", "8f", 0.1881, 0.4681, 0.6907]], "relaxed_in": "LAK", "starting_structure": "a measured one from the Crystallography Open Database"}, "notes_on_the_results": {"notes": ["Optical vibrations at Γ in cm⁻¹, each with the element that has the largest share of its kinetic energy: 61 (99% Bi), 78 (44% Bi), 121 (46% Sb), 131 (81% O), 139 (99% Bi), 151 (78% Bi), 157 (41% O), 202 (68% O), 210 (80% Sb), 221 (99% O), 238 (98% O), 258 (78% O), 260 (84% O), 272 (76% Sb), 281 (73% Sb), 327 (99% O), 328 (84% O), 365 (88% O), 385 (99% O), 388 (85% O), 402 (100% O), 416 (56% O), 444 (100% O), 457 (100% O), 504 (92% O), 571 (100% O), 595 (100% O), 616 (95% O), 626 (93% O), 662 (95% O), 700 (96% O), 718 (100% O), 768 (100% O). In a polar crystal these are the transverse frequencies.", "Each element's frequency in cm⁻¹, if one of its atoms moved in every primitive cell, all in step, with the other atoms held, as a root mean square over sites and directions: Bi 123, Sb 266 and O 465. The root mean square of all the frequencies at Γ, with the three acoustic ones as zero, is 398 cm⁻¹."]}, "run_times": {"this_calculation": ["VASP, LAK forces in one displaced cell for Γ phonons, 22 runs (12 atoms, 60 k-points): 1.9 to 7.3 min each on 16 vCPUs (AMD EPYC), summing to 80 min."]}}